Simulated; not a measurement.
{"pair": "Mo–La", "atomic_numbers": [42, 57], "series": ["Short-range repulsion between Mo and another atom", "Short-range repulsion between La and another atom"], "about": "The energy of two neutral atoms as they're pushed together, over that of the separate atoms in the same method. It sets how an ion scatters and slows in plasma etching, sputtering and implantation. Each value is that of the lowest electronic state found with the nuclei at rest. A real collision can be too fast to stay in that state, and can eject electrons, and in a solid the neighbours change the last few eV.", "method": "All-electron calculations in PySCF, spin-unrestricted, with scalar relativity (spin-free X2C), Gaussian nuclei, density fitting and no spin–orbit coupling. The basis is Dyall's uncontracted all-electron triple-zeta one, to which we added even-tempered diffuse functions, and d and f functions in its gaps. It has no counterpoise correction. Of the functionals, r²SCAN is the main one, and only ωB97M-V has a term for dispersion.", "search": "At each distance r²SCAN searched the spins and the numbers of filled σ, π, δ and φ orbitals, in the like double-zeta basis, with real orbitals and the symmetry C2v. It moved one electron at a time, tried the neighbouring distances' configurations and orbitals, and tried opposite spins on the two atoms. The other methods ranked up to twelve of its configurations within 2 eV of its lowest, in that basis. Its own lowest few and each of theirs were then run in the triple-zeta basis, where each method gives its lowest. They all start from r²SCAN's orbitals, so they can miss a state that it puts higher or lacks, as where Hartree–Fock would part the two spins further, or slide into another of the same symmetry. No solution's stability was tested, so one may be a saddle point, and too high. For each free atom, up to eight within 2 eV were run in every method. A d-block atom was also run from every high-spin filling of its s and d orbitals, and of their hybrids. Under about 100 eV, Hartree–Fock then made a like search of its own for the pair, and gives the lower of its two results. MP2 and CCSD(T) weren't run on that search's states.", "correlated_methods": "CCSD(T) is unrestricted MP2 in the triple-zeta basis, plus the difference between CCSD(T) and MP2 in the double-zeta one, without its highest empty orbitals. For the pair it's the lowest over the configurations that are lowest in r²SCAN, ωB97M-V or MP2. A run with an amplitude over 0.6 has broken down, and isn't counted, for the pair or for an atom. CCSD(T) also needs the same Hartree–Fock determinant in both bases. So under 100 eV it isn't given where a jump in the difference between their MP2 correlation energies suggests otherwise, as at about 0.2% of points. MP2 and CCSD(T) correlate the outer 35 of the 99 electrons, and are given only at distances where a gap still lies between those and the rest. In MP2 tests of four heavy pairs that freeze shallow shells, that raised the repulsion by up to 4% at 20 to 110 eV, and by up to 16% at a few eV.", "formulas": "ZBL, Kr–C and Molière aren't calculations of this pair. They're the general screened Coulomb formulas that simulators of sputtering and implantation use, with the last two on Firsov's screening length, as in SDTrimSP's manual (Mutzke et al., report IPP 2019-02).", "numerical_checks": "A sample of 89 pairs was searched again, about twice as widely. Atoms with open d shells are the hardest to search, and there is one such atom in 39 of those pairs, and two in 14. Of the sample's 1845 distances, the second search was over 0.05 eV lower at 5 (at worst by 0.08 eV, for Mg–La at 2.2 Å, or 4% of its energy of 2.11 eV), and the first at 4 (at worst by 0.12 eV, for Br–Zr at 2 Å, or 7.1% of its energy of -1.67 eV). At 24 test geometries of 12 pairs, a much finer grid, exact integrals on the same density, and dropping fewer nearly dependent functions each moved r²SCAN's repulsion by at most 0.004 eV, and at most 0.7%.", "lab_check": "This sort of pair hasn't been checked against measurements, which we have only for pairs of noble gases. Pairs of noble gases missed our check against 26 curves of 14 pairs, which were fitted to the scattering of fast beams between 1954 and 1974, and mostly come from one review (Leonas, Sov. Phys. Usp. 15, 266 (1973)). At the middles of those curves, from 0.4 to 78 eV, r²SCAN's closest approach is off by a mean 5.4% (the mark was 5%, the signed mean is +3.7% and the worst 13%), CCSD(T)'s by 5.4% and the ZBL formula's by 9.7%. In its changes between pairs, of a mean 0.61 Å, r²SCAN is off by 21% (the mark was a third), with the right sign in 219 of the 222 over 0.1 Å.", "doubts": ["CCSD(T) puts the free La atom's configuration that is lowest in r²SCAN 0.5 eV over another. So the two methods' curves end in unlike atoms, and r²SCAN's last few eV are less sure, as are the formulas' errors against them.", "Some of these results are doubtful; see the notes after them."], "free_atoms_in_r²SCAN": {"Mo": {"spin": 6, "highest_filled_level_eV": -4.82}, "La": {"spin": 3, "highest_filled_level_eV": -2.94, "spin_in_other_methods": {"LDA": 1, "PBE0": 1, "ωB97M-V": 1, "MP2": 1, "CCSD(T)": 1}}}, "energies_eV": [{"distance_Å": 0.35, "r²SCAN": 8844.4, "LDA": 8819.4, "PBE0": 8839.6, "ωB97M-V": 8844.1, "Hartree–Fock": 8863.6, "MP2": 8856.2, "CCSD(T)": 8858.2, "ZBL": 9247.8, "Kr–C": 8558.5, "Molière": 9654.1}, {"distance_Å": 0.4, "r²SCAN": 6091.1, "LDA": 6070.7, "PBE0": 6088.0, "ωB97M-V": 6091.5, "Hartree–Fock": 6110.2, "MP2": 6102.1, "CCSD(T)": 6104.4, "ZBL": 6381.3, "Kr–C": 5866.8, "Molière": 6920.3}, {"distance_Å": 0.45, "r²SCAN": 4382.6, "LDA": 4365.2, "PBE0": 4380.7, "ωB97M-V": 4383.6, "Hartree–Fock": 4402.7, "MP2": 4393.2, "CCSD(T)": 4396.0, "ZBL": 4527.6, "Kr–C": 4129.3, "Molière": 5067.5}, {"distance_Å": 0.5, "r²SCAN": 3241.8, "LDA": 3226.1, "PBE0": 3240.6, "ωB97M-V": 3243.0, "Hartree–Fock": 3263.0, "MP2": 3251.3, "CCSD(T)": 3254.6, "ZBL": 3285.6, "Kr–C": 2970.6, "Molière": 3769.2}, {"distance_Å": 0.6, "r²SCAN": 1836.9, "LDA": 1824.0, "PBE0": 1836.3, "ωB97M-V": 1838.5, "Hartree–Fock": 1857.0, "MP2": 1844.1, "CCSD(T)": 1848.0, "ZBL": 1823.5, "Kr–C": 1619.9, "Molière": 2155.7}, {"distance_Å": 0.7, "r²SCAN": 1058.9, "LDA": 1048.1, "PBE0": 1058.6, "ωB97M-V": 1060.2, "Hartree–Fock": 1076.5, "MP2": 1063.7, "CCSD(T)": 1066.5, "ZBL": 1066.8, "Kr–C": 931.5, "Molière": 1271.4}, {"distance_Å": 0.8, "r²SCAN": 639.6, "LDA": 631.1, "PBE0": 639.7, "ωB97M-V": 640.5, "Hartree–Fock": 655.9, "MP2": 642.9, "CCSD(T)": 646.0, "ZBL": 649.0, "Kr–C": 556.6, "Molière": 766.2}, {"distance_Å": 0.9, "r²SCAN": 404.1, "LDA": 397.0, "PBE0": 404.6, "ωB97M-V": 405.1, "Hartree–Fock": 419.4, "MP2": 407.0, "CCSD(T)": 410.1, "ZBL": 407.3, "Kr–C": 342.1, "Molière": 469.2}, {"distance_Å": 1.0, "r²SCAN": 257.6, "LDA": 251.4, "PBE0": 258.3, "ωB97M-V": 258.7, "Hartree–Fock": 272.8, "MP2": 259.6, "CCSD(T)": 262.8, "ZBL": 262.3, "Kr–C": 214.6, "Molière": 290.9}, {"distance_Å": 1.1, "r²SCAN": 162.8, "LDA": 157.5, "PBE0": 163.3, "ωB97M-V": 163.7, "Hartree–Fock": 176.5, "MP2": 163.6, "CCSD(T)": 166.9, "ZBL": 172.7, "Kr–C": 136.8, "Molière": 182.2}, {"distance_Å": 1.2, "r²SCAN": 103.2, "LDA": 98.68, "PBE0": 103.6, "ωB97M-V": 103.8, "Hartree–Fock": 114.9, "MP2": 103.9, "CCSD(T)": 106.6, "ZBL": 116.1, "Kr–C": 88.2, "Molière": 115.1}, {"distance_Å": 1.3, "r²SCAN": 64.72, "LDA": 60.76, "PBE0": 64.97, "ωB97M-V": 65.02, "Hartree–Fock": 74.87, "MP2": 65.11, "CCSD(T)": 67.35, "ZBL": 79.46, "Kr–C": 57.41, "Molière": 73.2}, {"distance_Å": 1.4, "r²SCAN": 39.24, "LDA": 35.69, "PBE0": 39.4, "ωB97M-V": 39.38, "Hartree–Fock": 48.36, "MP2": 39.19, "CCSD(T)": 41.31, "ZBL": 55.3, "Kr–C": 37.65, "Molière": 46.83}, {"distance_Å": 1.5, "r²SCAN": 22.94, "LDA": 19.69, "PBE0": 23.05, "ωB97M-V": 23.0, "Hartree–Fock": 31.33, "MP2": 22.44, "CCSD(T)": 24.54, "ZBL": 39.08, "Kr–C": 24.84, "Molière": 30.12}, {"distance_Å": 1.6, "r²SCAN": 12.54, "LDA": 9.49, "PBE0": 12.6, "ωB97M-V": 12.54, "Hartree–Fock": 20.39, "MP2": 11.59, "CCSD(T)": 13.73, "ZBL": 28.0, "Kr–C": 16.47, "Molière": 19.45}, {"distance_Å": 1.8, "r²SCAN": 2.015, "LDA": -0.742, "PBE0": 2.063, "ωB97M-V": 1.988, "Hartree–Fock": 8.562, "MP2": 0.436, "CCSD(T)": 2.61, "ZBL": 14.89, "Kr–C": 7.331, "Molière": 8.21}, {"distance_Å": 2.0, "r²SCAN": -1.594, "LDA": -4.117, "PBE0": -1.642, "ωB97M-V": -1.612, "Hartree–Fock": 3.947, "MP2": -3.299, "CCSD(T)": -1.194, "ZBL": 8.239, "Kr–C": 3.307, "Molière": 3.508}, {"distance_Å": 2.2, "r²SCAN": -2.494, "LDA": -4.813, "PBE0": -2.468, "ωB97M-V": -2.363, "Hartree–Fock": 2.132, "MP2": -1.974, "CCSD(T)": -2.229, "ZBL": 4.696, "Kr–C": 1.507, "Molière": 1.514}], "closest_approach": {"about": "The turning point of a head-on collision with that energy in the centre-of-mass frame, by interpolating each method's energies.", "values": [{"energy_eV": 1, "distance_Å": {"r²SCAN": 1.838, "LDA": 1.746, "PBE0": 1.838, "ωB97M-V": 1.836, "MP2": 1.782, "CCSD(T)": 1.86, "ZBL": 2.79, "Kr–C": 2.305, "Molière": 2.299}, "formulas'_errors_in_%_of_r²SCAN's_distance": {"ZBL": 51.8, "Kr–C": 25.4, "Molière": 25.1}, "of_the_methods_but_Hartree–Fock": {"spread_in_%_of_r²SCAN's_distance": 6.2, "against_ZBL": "all stop the atoms closer together"}}, {"energy_eV": 3, "distance_Å": {"r²SCAN": 1.769, "LDA": 1.7, "PBE0": 1.77, "ωB97M-V": 1.768, "Hartree–Fock": 2.084, "MP2": 1.731, "CCSD(T)": 1.788, "ZBL": 2.366, "Kr–C": 2.025, "Molière": 2.037}, "formulas'_errors_in_%_of_r²SCAN's_distance": {"ZBL": 33.8, "Kr–C": 14.5, "Molière": 15.2}, "of_the_methods_but_Hartree–Fock": {"spread_in_%_of_r²SCAN's_distance": 4.9, "against_ZBL": "all stop the atoms closer together"}}, {"energy_eV": 10, "distance_Å": {"r²SCAN": 1.633, "LDA": 1.594, "PBE0": 1.634, "ωB97M-V": 1.633, "Hartree–Fock": 1.763, "MP2": 1.619, "CCSD(T)": 1.648, "ZBL": 1.933, "Kr–C": 1.723, "Molière": 1.754}, "formulas'_errors_in_%_of_r²SCAN's_distance": {"ZBL": 18.4, "Kr–C": 5.5, "Molière": 7.4}, "of_the_methods_but_Hartree–Fock": {"spread_in_%_of_r²SCAN's_distance": 3.3, "against_ZBL": "all stop the atoms closer together"}}, {"energy_eV": 30, "distance_Å": {"r²SCAN": 1.451, "LDA": 1.431, "PBE0": 1.452, "ωB97M-V": 1.452, "Hartree–Fock": 1.51, "MP2": 1.449, "CCSD(T)": 1.462, "ZBL": 1.579, "Kr–C": 1.454, "Molière": 1.501}, "formulas'_errors_in_%_of_r²SCAN's_distance": {"ZBL": 8.8, "Kr–C": 0.2, "Molière": 3.4}, "of_the_methods_but_Hartree–Fock": {"spread_in_%_of_r²SCAN's_distance": 2.2, "against_ZBL": "all stop the atoms closer together"}}, {"energy_eV": 100, "distance_Å": {"r²SCAN": 1.207, "LDA": 1.197, "PBE0": 1.208, "ωB97M-V": 1.208, "Hartree–Fock": 1.233, "MP2": 1.208, "CCSD(T)": 1.214, "ZBL": 1.239, "Kr–C": 1.171, "Molière": 1.231}, "formulas'_errors_in_%_of_r²SCAN's_distance": {"ZBL": 2.6, "Kr–C": -3.0, "Molière": 2.0}, "of_the_methods_but_Hartree–Fock": {"spread_in_%_of_r²SCAN's_distance": 1.4, "against_ZBL": "all stop the atoms closer together"}}, {"energy_eV": 300, "distance_Å": {"r²SCAN": 0.966, "LDA": 0.961, "PBE0": 0.967, "ωB97M-V": 0.967, "Hartree–Fock": 0.978, "MP2": 0.968, "CCSD(T)": 0.97, "ZBL": 0.969, "Kr–C": 0.928, "Molière": 0.994}, "formulas'_errors_in_%_of_r²SCAN's_distance": {"ZBL": 0.3, "Kr–C": -4.0, "Molière": 2.8}, "of_the_methods_but_Hartree–Fock": {"spread_in_%_of_r²SCAN's_distance": 0.9, "against_ZBL": "they disagree on the sign"}}, {"energy_eV": 1000, "distance_Å": {"r²SCAN": 0.711, "LDA": 0.709, "PBE0": 0.711, "ωB97M-V": 0.711, "Hartree–Fock": 0.714, "MP2": 0.712, "CCSD(T)": 0.712, "ZBL": 0.713, "Kr–C": 0.687, "Molière": 0.747}, "formulas'_errors_in_%_of_r²SCAN's_distance": {"ZBL": 0.2, "Kr–C": -3.4, "Molière": 5.1}, "of_the_methods_but_Hartree–Fock": {"spread_in_%_of_r²SCAN's_distance": 0.5, "against_ZBL": "all stop the atoms closer together"}}, {"energy_eV": 3000, "distance_Å": {"r²SCAN": 0.513, "LDA": 0.512, "PBE0": 0.513, "ωB97M-V": 0.513, "Hartree–Fock": 0.514, "MP2": 0.514, "CCSD(T)": 0.514, "ZBL": 0.515, "Kr–C": 0.4985, "Molière": 0.54}, "formulas'_errors_in_%_of_r²SCAN's_distance": {"ZBL": 0.3, "Kr–C": -2.9, "Molière": 5.2}, "of_the_methods_but_Hartree–Fock": {"spread_in_%_of_r²SCAN's_distance": 0.3, "against_ZBL": "all stop the atoms closer together"}}]}, "momentum_transfer_cross_section": {"about": "The classical scattering integral of 1 − cos θ over the impact area, at that energy in the centre-of-mass frame, by our own quadrature. A calculated curve counts only where it's positive, so the pair's attraction is left out. The nuclear stopping is the energy that the moving atom loses to one at rest, integrated over the impact area, and so is that area times half its loss in a head-on collision. It's for the elements' mean masses, and leaves out electronic stopping.", "values": [{"energy_eV": 100, "area_Å²": {"r²SCAN": 5.19, "LDA": 5.11, "PBE0": 5.2, "ωB97M-V": 5.2, "MP2": 5.22, "CCSD(T)": 5.26, "ZBL": 5.57, "Kr–C": 4.91, "Molière": 5.35}, "formulas'_errors_in_%_of_r²SCAN's_area": {"ZBL": 7.2, "Kr–C": -5.4, "Molière": 3.1}, "nuclear_stopping": {"Mo on La": {"energy_in_the_laboratory_eV": 169, "eV_Å²": {"r²SCAN": 424.0, "ZBL": 455.0}}, "La on Mo": {"energy_in_the_laboratory_eV": 245, "eV_Å²": {"r²SCAN": 614.0, "ZBL": 658.0}}}}, {"energy_eV": 300, "area_Å²": {"r²SCAN": 3.45, "LDA": 3.41, "PBE0": 3.45, "ωB97M-V": 3.46, "MP2": 3.46, "CCSD(T)": 3.48, "ZBL": 3.47, "Kr–C": 3.17, "Molière": 3.58}, "formulas'_errors_in_%_of_r²SCAN's_area": {"ZBL": 0.7, "Kr–C": -8.1, "Molière": 3.9}, "nuclear_stopping": {"Mo on La": {"energy_in_the_laboratory_eV": 507, "eV_Å²": {"r²SCAN": 845.0, "ZBL": 851.0}}, "La on Mo": {"energy_in_the_laboratory_eV": 734, "eV_Å²": {"r²SCAN": 1220.0, "ZBL": 1230.0}}}}, {"energy_eV": 1000, "area_Å²": {"r²SCAN": 1.94, "LDA": 1.93, "PBE0": 1.95, "ωB97M-V": 1.95, "MP2": 1.95, "CCSD(T)": 1.96, "ZBL": 1.94, "Kr–C": 1.8, "Molière": 2.11}, "formulas'_errors_in_%_of_r²SCAN's_area": {"ZBL": -0.2, "Kr–C": -7.5, "Molière": 8.5}, "nuclear_stopping": {"Mo on La": {"energy_in_the_laboratory_eV": 1691, "eV_Å²": {"r²SCAN": 1590.0, "ZBL": 1590.0}}, "La on Mo": {"energy_in_the_laboratory_eV": 2448, "eV_Å²": {"r²SCAN": 2300.0, "ZBL": 2300.0}}}}, {"energy_eV": 3000, "area_Å²": {"r²SCAN": 1.06, "LDA": 1.05, "PBE0": 1.06, "ωB97M-V": 1.06, "MP2": 1.06, "CCSD(T)": 1.06, "ZBL": 1.05, "Kr–C": 0.984, "Molière": 1.17}, "formulas'_errors_in_%_of_r²SCAN's_area": {"ZBL": -0.4, "Kr–C": -6.8, "Molière": 10.4}, "nuclear_stopping": {"Mo on La": {"energy_in_the_laboratory_eV": 5072, "eV_Å²": {"r²SCAN": 2590.0, "ZBL": 2580.0}}, "La on Mo": {"energy_in_the_laboratory_eV": 7343, "eV_Å²": {"r²SCAN": 3750.0, "ZBL": 3740.0}}}}]}, "electronic_states": {"about": "In r²SCAN. The screening is the energy as a share of the bare nuclei's repulsion. The spin is the excess of electrons with one spin over those with the other, or 2S. Where S² is well over S(S + 1), the determinant mixes several spin states, and its spin needn't be the true ground state's. Other methods' spins are given where their lowest configuration's differs. A dipole is positive if the second atom's end is. The next configuration's energy is over the lowest's, and is given only where one that was run lies within 1 eV. It has to differ in its numbers of σ, π, δ or φ electrons, or of doubly filled orbitals.", "values": [{"distance_Å": 0.35, "screening": 0.0898, "electrons": "36 σ, 40 π, 19 δ, 4 φ", "spin": 1, "S²": 0.75, "highest_filled_level_eV": -1.4, "dipole_D": -4.3, "spin_in_other_methods": {"Hartree–Fock": 3}, "next_configuration_eV": 0.05, "starts_tried": 15}, {"distance_Å": 0.4, "screening": 0.0707, "electrons": "36 σ, 39 π, 20 δ, 4 φ", "spin": 1, "S²": 0.75, "highest_filled_level_eV": -3.41, "dipole_D": -3.83, "next_configuration_eV": 0.17, "starts_tried": 17}, {"distance_Å": 0.45, "screening": 0.0572, "electrons": "36 σ, 39 π, 20 δ, 4 φ", "spin": 1, "S²": 0.75, "highest_filled_level_eV": -3.94, "dipole_D": -3.43, "starts_tried": 16}, {"distance_Å": 0.5, "screening": 0.047, "electrons": "36 σ, 40 π, 20 δ, 3 φ", "spin": 1, "S²": 0.75, "highest_filled_level_eV": -5.22, "dipole_D": -2.22, "next_configuration_eV": 0.53, "starts_tried": 17}, {"distance_Å": 0.6, "screening": 0.032, "electrons": "37 σ, 42 π, 18 δ, 2 φ", "spin": 7, "S²": 15.75, "highest_filled_level_eV": -4.71, "dipole_D": -1.36, "spin_in_other_methods": {"LDA": 3}, "next_configuration_eV": 0.19, "starts_tried": 31}, {"distance_Å": 0.7, "screening": 0.0215, "electrons": "38 σ, 43 π, 18 δ", "spin": 3, "S²": 3.83, "highest_filled_level_eV": -3.13, "dipole_D": -0.92, "spin_in_other_methods": {"Hartree–Fock": 5}, "next_configuration_eV": 0.48, "starts_tried": 26}, {"distance_Å": 0.8, "screening": 0.0148, "electrons": "38 σ, 45 π, 16 δ", "spin": 1, "S²": 0.76, "highest_filled_level_eV": -2.49, "dipole_D": 1.49, "next_configuration_eV": 0.05, "starts_tried": 22}, {"distance_Å": 0.9, "screening": 0.0105, "electrons": "39 σ, 44 π, 16 δ", "spin": 1, "S²": 0.75, "highest_filled_level_eV": -2.53, "dipole_D": 0.05, "starts_tried": 10}, {"distance_Å": 1.0, "screening": 0.00747, "electrons": "39 σ, 44 π, 16 δ", "spin": 1, "S²": 0.76, "highest_filled_level_eV": -3.13, "dipole_D": 1.42, "starts_tried": 7}, {"distance_Å": 1.1, "screening": 0.00519, "electrons": "39 σ, 44 π, 16 δ", "spin": 1, "S²": 0.75, "highest_filled_level_eV": -3.89, "dipole_D": 1.25, "starts_tried": 7}, {"distance_Å": 1.2, "screening": 0.00359, "electrons": "39 σ, 44 π, 16 δ", "spin": 1, "S²": 0.76, "highest_filled_level_eV": -5.09, "dipole_D": 1.27, "next_configuration_eV": 0.82, "starts_tried": 29}, {"distance_Å": 1.3, "screening": 0.00244, "electrons": "40 σ, 44 π, 15 δ", "spin": 1, "S²": 0.75, "highest_filled_level_eV": -4.74, "dipole_D": 0.84, "next_configuration_eV": 0.16, "starts_tried": 36}, {"distance_Å": 1.4, "screening": 0.00159, "electrons": "40 σ, 44 π, 15 δ", "spin": 1, "S²": 0.75, "highest_filled_level_eV": -4.12, "dipole_D": 1.05, "next_configuration_eV": 0.76, "starts_tried": 36}, {"distance_Å": 1.5, "screening": 0.000998, "electrons": "40 σ, 44 π, 15 δ", "spin": 1, "S²": 0.75, "highest_filled_level_eV": -3.42, "dipole_D": 1.2, "starts_tried": 37}, {"distance_Å": 1.6, "screening": 0.000582, "electrons": "40 σ, 44 π, 15 δ", "spin": 1, "S²": 0.75, "highest_filled_level_eV": -2.93, "dipole_D": 1.39, "starts_tried": 37}, {"distance_Å": 1.8, "screening": 0.000105, "electrons": "40 σ, 44 π, 15 δ", "spin": 1, "S²": 0.76, "highest_filled_level_eV": -2.36, "dipole_D": 1.99, "spin_in_other_methods": {"Hartree–Fock": 3}, "next_configuration_eV": 0.44, "starts_tried": 38}, {"distance_Å": 2.0, "screening": -9.25e-05, "electrons": "41 σ, 44 π, 14 δ", "spin": 3, "S²": 3.8, "highest_filled_level_eV": -3.1, "dipole_D": 4.04, "spin_in_other_methods": {"MP2": 1}, "next_configuration_eV": 0.3, "starts_tried": 43}, {"distance_Å": 2.2, "screening": -0.000159, "electrons": "41 σ, 44 π, 14 δ", "spin": 3, "S²": 3.92, "highest_filled_level_eV": -3.33, "dipole_D": 4.26, "next_configuration_eV": 0.76, "starts_tried": 51}]}, "convergence_with_the_basis": [{"distance_Å": 0.5, "r²SCAN_eV": {"double_zeta": 3282.6, "triple_zeta": 3241.8, "quadruple_zeta": 3222.3}, "triple_over_quadruple_in_%": 0.6}, {"distance_Å": 1.0, "r²SCAN_eV": {"double_zeta": 262.2, "triple_zeta": 257.6, "quadruple_zeta": 255.3}, "triple_over_quadruple_in_%": 0.9}, {"distance_Å": 1.5, "r²SCAN_eV": {"double_zeta": 23.5, "triple_zeta": 22.94, "quadruple_zeta": 22.62}, "triple_over_quadruple_in_%": 1.4}, {"distance_Å": 1.8, "r²SCAN_eV": {"double_zeta": 2.302, "triple_zeta": 2.015, "quadruple_zeta": 1.905}, "triple_over_quadruple_in_%": 5.8}], "against_VASP": {"about": "How close VASP's PAW files can come. These are other runs than those above: r²SCAN without spin and with Fermi smearing of 0.3 eV, for the pair and its atoms, so that both codes treat spin and occupations alike. The values are free energies. VASP had its PBE-made files, a cubic box of 11 Å and the stated cutoff. Its error is against PySCF with all electrons, and includes those of its frozen cores, its overlapping spheres, its cutoff and its box, and that of PySCF's basis. The box's reached 3.5% in tests with Cs, at 3 eV. VASP's error is given as a percentage only where the all-electron repulsion is over 3 eV. A null is a run that didn't converge or finish, as VASP's may not where its spheres overlap far.", "values": [{"distance_Å": 1.1, "all_electrons_eV": 159.3, "VASP_eV": {"Mo and La_s at 400 eV": 98.13, "Mo_pv and La at 400 eV": 124.9, "Mo_sv_GW and La_GW at 900 eV": 164.6}, "error_in_%": {"Mo and La_s at 400 eV": -38.4, "Mo_pv and La at 400 eV": -21.6, "Mo_sv_GW and La_GW at 900 eV": 3.3}}, {"distance_Å": 1.2, "all_electrons_eV": 99.58, "VASP_eV": {"Mo and La_s at 400 eV": 69.08, "Mo_pv and La at 400 eV": 88.01, "Mo_sv_GW and La_GW at 900 eV": 104.7}, "error_in_%": {"Mo and La_s at 400 eV": -30.6, "Mo_pv and La at 400 eV": -11.6, "Mo_sv_GW and La_GW at 900 eV": 5.1}}, {"distance_Å": 1.3, "all_electrons_eV": 60.73, "VASP_eV": {"Mo and La_s at 400 eV": 47.17, "Mo_pv and La at 400 eV": 60.35, "Mo_sv_GW and La_GW at 900 eV": 63.86}, "error_in_%": {"Mo and La_s at 400 eV": -22.3, "Mo_pv and La at 400 eV": -0.6, "Mo_sv_GW and La_GW at 900 eV": 5.2}}, {"distance_Å": 1.4, "all_electrons_eV": 35.46, "VASP_eV": {"Mo and La_s at 400 eV": 30.87, "Mo_pv and La at 400 eV": 38.89, "Mo_sv_GW and La_GW at 900 eV": 36.96}, "error_in_%": {"Mo and La_s at 400 eV": -12.9, "Mo_pv and La at 400 eV": 9.7, "Mo_sv_GW and La_GW at 900 eV": 4.2}}, {"distance_Å": 1.5, "all_electrons_eV": 19.21, "VASP_eV": {"Mo and La_s at 400 eV": 18.85, "Mo_pv and La at 400 eV": 22.43, "Mo_sv_GW and La_GW at 900 eV": 19.74}, "error_in_%": {"Mo and La_s at 400 eV": -1.9, "Mo_pv and La at 400 eV": 16.8, "Mo_sv_GW and La_GW at 900 eV": 2.8}}, {"distance_Å": 1.6, "all_electrons_eV": 8.8, "VASP_eV": {"Mo and La_s at 400 eV": 10.03, "Mo_pv and La at 400 eV": 10.76, "Mo_sv_GW and La_GW at 900 eV": 8.88}, "error_in_%": {"Mo and La_s at 400 eV": 14.0, "Mo_pv and La at 400 eV": 22.3, "Mo_sv_GW and La_GW at 900 eV": 0.9}}, {"distance_Å": 1.8, "all_electrons_eV": -1.795, "VASP_eV": {"Mo and La_s at 400 eV": -0.665, "Mo_pv and La at 400 eV": -1.424, "Mo_sv_GW and La_GW at 900 eV": -1.916}}, {"distance_Å": 2.0, "all_electrons_eV": -5.331, "VASP_eV": {"Mo and La_s at 400 eV": -4.943, "Mo_pv and La at 400 eV": -5.287, "Mo_sv_GW and La_GW at 900 eV": -5.405}}, {"distance_Å": 2.2, "all_electrons_eV": -5.908, "VASP_eV": {"Mo and La_s at 400 eV": -5.873, "Mo_pv and La at 400 eV": -5.893, "Mo_sv_GW and La_GW at 900 eV": -5.939}}, {"distance_Å": 2.4, "all_electrons_eV": -5.488, "VASP_eV": {"Mo and La_s at 400 eV": -5.521, "Mo_pv and La at 400 eV": -5.475, "Mo_sv_GW and La_GW at 900 eV": -5.495}}]}, "notes_on_the_results": {"doubts": ["At 0.9, 2.2 Å a coupled-cluster amplitude is over 0.25, so one determinant describes the pair poorly, and MP2 and CCSD(T) are less sure there.", "At 1.6, 1.8, 2 Å MP2 is over 1.5 eV and over 10% from CCSD(T), so its second order isn't enough there."]}, "run_times": ["a free atom's levels in PySCF, in r²SCAN and then Hartree–Fock, to choose its frozen core, 2 runs (1 atoms): 10 to 38 s each on 16 vCPUs (AMD EPYC).", "all-electron runs of a free atom in PySCF: a search of its configurations in r²SCAN, and then LDA, PBE0, ωB97M-V, Hartree–Fock, MP2 and CCSD(T), 2 runs (1 atoms): 209 to 257 s each on 16 vCPUs (AMD EPYC).", "all-electron runs of the pair at each distance in PySCF: a search of its configurations in r²SCAN, and then LDA, PBE0, ωB97M-V, Hartree–Fock, MP2 and CCSD(T) (2 atoms): 15,712 s on 32 vCPUs (AMD EPYC).", "a search of the pair's configurations, in all-electron Hartree–Fock in PySCF (2 atoms): 6,251 s on 16 vCPUs (AMD EPYC).", "all-electron runs of a free atom in PySCF, from each high-spin filling of its s and d orbitals: r²SCAN, LDA, PBE0, ωB97M-V, Hartree–Fock, MP2 and CCSD(T), 2 runs (1 atoms): 227 to 652 s each on 16 vCPUs (AMD EPYC, Intel Xeon).", "all-electron r²SCAN single points without spin in PySCF, of the pair and its atoms (2 atoms): 225 s on 16 vCPUs (AMD EPYC)."]}